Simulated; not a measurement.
{"formula": "Na2LiOCl", "space_group": "P4/mmm", "property": "band gap", "method": {"name": "HSE06, without phonons or spin–orbit coupling, but for the values that name the coupling", "program": "dft", "known_error": "In our tests on crystals other than halides to which it gave 4 to 6 eV, HSE06 missed 14 measured band gaps by 0.4 eV on average, nearly always too narrow, and 28 edges of absorption by as much, either way."}, "structure": {"cell": {"a": 4.589, "c": 3.69}, "sites": [["Na", "2e", 0, 0.5, 0.5], ["Li", "1a", 0, 0, 0], ["O", "1b", 0, 0, 0.5], ["Cl", "1c", 0.5, 0.5, 0]], "relaxed_in": "r²SCAN", "starting_structure": "a calculated one from the Alexandria database"}, "values": {"band_gap_eV": 4.55, "gap_type": "indirect, but nearly direct", "valence_top_at": "R", "conduction_bottom_at": "Γ", "least_direct_gap_eV": 4.58, "least_direct_gap_at": "Γ", "band_gap_with_spin_orbit_eV": 4.55}, "ground_state": {"method": "r²SCAN", "program": "dft", "energy_above_hull_meV_per_atom": 53, "band_gap_eV": 3.69, "magnetic_order": "none"}, "notes_on_the_results": {"notes": ["Spin–orbit coupling doesn't change the gap in r²SCAN on this structure, and so is taken not to change HSE06's."]}, "run_times": {"this_property": ["HSE06 single point with band energies, 2 runs (5 atoms, 64 k-points, bands at 1 k-point): 5 to 6 s each on 16 vCPUs (Intel Xeon).", "r²SCAN+SOC single point with band energies (5 atoms, 108 k-points, with a search for the band edges over many further k-points): 4 s on 16 vCPUs (Intel Xeon).", "Together these used 4.0 vCPU-minutes.", "Of these, the runs added for a study of the band edges with spin–orbit coupling (methods run: r²SCAN+SOC) used 64 vCPU-seconds.", "A calculation may also rest on runs that weren't added for it."]}}